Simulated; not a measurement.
{"fragment": "NH", "formula": "HN", "face": "Pt(111)", "about": "Part of a network of reactions for the thermal atomic layer deposition of Pt on itself. The slab was cut from the crystal at rev-vdW-DF2's lattice (a = 3.954 Å), and is 6.8 Å thick, with its lowest 50% of atoms held. In rev-vdW-DF2's tests of this slab with Cl, CO and an adatom, a finer k-mesh than the energies' moved an energy of adsorption by up to 0.02 eV (1.5%), a wider cell (where the site was the same) by 0.03 eV (1.7%), and more held layers by 0.04 eV (2.7%), where the percentages are of those energies' mean size.", "method": "Plane-wave PAW DFT. rev-vdW-DF2 made the structures and vibrations, from starts that learned potentials proposed, and r²SCAN+rVV10, optB88-vdW and RPBE are single points on those structures. optB88-vdW is close kin to rev-vdW-DF2, so their agreement shows little, and RPBE has no dispersion, so it binds large fragments too weakly. A star marks what is adsorbed. Each fragment is alone in its cell on a clean face, where a film that grows is crowded and rough. Energies are electronic, with no zero-point energy unless they say so. The slab is Pt76, with its lowest 38 atoms held, in a cell of 1.29 nm² by 22.5 Å, with a dipole correction. Its k-mesh is 2×2 shifted for structures and 3×3 shifted for energies, which are extrapolated from a Gaussian smearing of 0.2 eV. Each energy had a search for lower electronic states. rev-vdW-DF2's also tested for a magnet, and the other methods have spin only where it found one. Free molecules and solids were relaxed in rev-vdW-DF2 too, in cells and meshes of their own, and each method has one cutoff for them and the slab. Atoms count as bonded within 1.22 times the sum of their covalent radii plus 0.1 Å, and hollows of different stacking aren't told apart. Wavenumbers are with the slab held still, so by the reduced mass the stretch of a bond to one of its atoms is too low, by up to about half where that atom is much the lighter.", "search": "The learned potential PET-MAD relaxed 32 starts, which were made by docking it at random sites. It then tried 16 changes to the lowest. Another learned potential relaxed 48 more starts. DFT relaxed 2 of the proposed structures.", "known_errors": ["Against 9 binding energies of H, O and small molecules on Ru, Rh and Ir, derived from measurements, the mean absolute error was 0.33 eV (29% of the mean size) in rev-vdW-DF2, 0.49 (43%) in r²SCAN+rVV10, 0.33 (29%) in optB88-vdW and 0.29 (25%) in RPBE. In rev-vdW-DF2, all of them were too strong. RPBE's error is mostly that of NH₃ and two alkanes, which it binds too weakly or not at all. In rev-vdW-DF2, 7 differences between them of over 0.2 eV (0.61 on average) were 25% off, and 100% had the right sign. So rev-vdW-DF2 missed our pass mark (0.2 eV and 25%, with differences under 50% off and 85% right in sign). Trends between faces are barely tested. No measured case had a halogen, a precursor or a large ligand, or was on Mo or a compound.", "A random 75 early fragments were searched again, about three times as hard and from another seed. In rev-vdW-DF2 that found a state over 0.1 eV lower (3% of a mean formation energy) in 6 of them, by at most 0.8 eV. The larger ones among them had had about 50 to 65 starts on PET-MAD, where later ones have 112."], "formation_energy_eV": {"reaction": "NH3(g) → NH* + H2(g)", "rev-vdW-DF2": 0.19, "r²SCAN+rVV10": 0.06, "optB88-vdW": 0.23, "RPBE": 0.77, "range": "0.71 eV, 227% of their mean size (0.17 eV without RPBE)", "signs": "agree"}, "in_rev-vdW-DF2": {"bonded": "N to 3 Pt", "bonds_to_the_slab_Å": {"N1–Pt(s)": [2.0, 2.0, 2.0]}, "own_bonds_Å": {"N1–H2": 1.03}, "bader_charge_e": -0.41, "bader_charges_e": {"N1": -0.83, "H2": 0.41}, "work_function_eV": {"clean": 5.95, "with_it": 5.62}, "d_band_centre_of_the_bonded_atoms_when_clean_eV": -2.18, "largest_move_of_a_slab_atom_Å": 0.16, "wavenumbers_cm-1": "474 474 494 818 821 3350", "poses_and_their_eV_above_it_on_the_structures_mesh": [["N to 3 Pt", 0.0], ["N to 3 Pt", 0.36]], "structure_Å": "N1 0.00 0.00 1.11; H2 0.00 0.00 2.13; Pt(s) -0.69 -1.60 0.11; Pt(s) -1.04 1.39 0.10; Pt(s) 1.73 0.20 0.11"}, "run_times": ["a search for a fragment's poses with the learned potential PET-MAD (78 atoms): 82 s on 16 vCPUs (AMD EPYC).", "relaxations with a learned potential, and not DFT (78 atoms): 2 s on one shared H100.", "rev-vdW-DF2 relaxation of a slab, 3 runs (76 to 78 atoms): 85 to 219 s each on 16 vCPUs (AMD EPYC, Intel Xeon).", "rev-vdW-DF2 single point on a slab, with a search for lower electronic states, 3 runs (76 to 78 atoms): 46 to 581 s each on 16 vCPUs (AMD EPYC, Intel Xeon).", "r²SCAN+rVV10 single point on a slab, with a search for lower electronic states, 2 runs (76 to 78 atoms): 208 to 363 s each on 16 vCPUs (AMD EPYC, Intel Xeon).", "optB88-vdW single point on a slab, with a search for lower electronic states, 2 runs (76 to 78 atoms): 71 to 154 s each on 16 vCPUs (AMD EPYC, Intel Xeon).", "RPBE single point on a slab, with a search for lower electronic states, 2 runs (76 to 78 atoms): 78 to 103 s each on 16 vCPUs (AMD EPYC, Intel Xeon).", "rev-vdW-DF2 force constants of an adsorbate by finite differences in the DFT code (78 atoms): 302 s on 16 vCPUs (AMD EPYC)."]}